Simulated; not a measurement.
{"formula": "HfIr2Si2", "space_group": "I4/mmm", "property": "Mössbauer parameters", "of": {"nucleus": "193Ir"}, "method": {"name": "r²SCAN", "program": "dft", "known_error": "These runs use's own PAW data, which differ from the ground state's."}, "notes": ["Spin–orbit coupling is left out, which can move the gradients at and beside Hf and Ir. In our tests it moved some heavy elements' by next to nothing, and Bi's in Bi₂Se₃ by over half."], "structure": {"cell": {"a": 3.957, "c": 9.78}, "sites": [["Hf", "2a", 0, 0, 0], ["Ir", "4d", 0, 0.5, 0.25], ["Si", "4e", 0, 0, 0.3841]], "relaxed_in": "r²SCAN", "starting_structure": "a calculated one from the Open Quantum Materials Database"}, "values": {"sites": {"Ir": {"isomer_shift_mm_per_s": -0.13, "quadrupole_splitting_mm_per_s": 0.78, "Vzz_1e21_V_per_m2": 5.03, "asymmetry": 0, "Vzz_axis": "along c"}}}, "ground_state": {"method": "r²SCAN", "program": "dft", "energy_above_hull_meV_per_atom": 82, "magnetic_order": "none"}, "notes_on_the_results": {"notes": ["The parameters are for atoms at rest. Velocities are for the γ ray of 73 keV. The splitting has the sign of eQVzz, for the ground level's tabulated quadrupole moment Q of +751 mb (Stone, IAEA, INDC(NDS)-0833, 2021).", "By Löwdin's projections in the DFT code, Ir's d orbitals hold 8.12 electrons, and dxy + dx²−y² − (dxz + dyz)/2 − dz² is −0.10, with z along the axis of Vzz. These counts move charge from anions to cations, so they compare only between sites with like neighbours, and to about 0.03 electron. A positive imbalance makes Vzz more positive, but uneven p orbitals, which aren't counted, often outweigh it.", "The isomer shift is against Ir metal, from the density at the nucleus by a straight line that is fitted to the measured shifts of 7 sites. So few sites make the known error itself unsure, and five of them are complex ions, which we calculated in salts of our own choice."]}, "run_times": {"this_property": ["r²SCAN single point with electric field gradients (5 atoms, 5,400 k-points): 35 s on 4 vCPUs (Intel Xeon).", "r²SCAN single point with electric field gradients on a coarser k-mesh as a check (5 atoms, 3,087 k-points): 16 s on 4 vCPUs (Intel Xeon).", "r²SCAN single point (5 atoms, 1,125 k-points): 15 s on 4 vCPUs (Intel Xeon).", "Together these used 4.4 vCPU-minutes."]}}